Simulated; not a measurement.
{"step": "Al(CH3)2* + MoO2I2* → Al(CH3)2I* + MoO2I*", "face": "Mo(110)", "about": "Part of a network of reactions for the thermal atomic layer deposition of Mo on itself. The slab was cut from the crystal at rev-vdW-DF2's lattice (a = 3.149 Å), and is 6.7 Å thick, with its lowest 50% of atoms held. In rev-vdW-DF2's tests of this slab with Cl, CO and an adatom, a finer k-mesh than the energies' moved an energy of adsorption by up to 0.03 eV (1.5%), a wider cell (where the site was the same) by 0.02 eV (0.8%), and more held layers by 0.02 eV (0.9%), where the percentages are of those energies' mean size. ", "method": "Plane-wave PAW DFT in our DFT code. rev-vdW-DF2 made the structures and vibrations, from starts that learned potentials proposed, and r²SCAN+rVV10, optB88-vdW and RPBE are single points on those structures. optB88-vdW is close kin to rev-vdW-DF2, so their agreement shows little, and RPBE has no dispersion, so it binds large fragments too weakly. A star marks what is adsorbed. Each fragment is alone in its cell on a clean face, where a film that grows is crowded and rough. Energies are electronic, with no zero-point energy unless they say so. The slab is Mo64, with its lowest 32 atoms held, in a cell of 1.12 nm² by 25 Å, with a dipole correction. Its k-mesh is 2×2 shifted for structures and 3×3 for energies, which are extrapolated from a Gaussian smearing of 0.2 eV. Each energy had a search for lower electronic states. rev-vdW-DF2's also tested for a magnet, and the other methods have spin only where it found one. Reactants and products are each at their lowest found, and apart, from runs that aren't among those timed here. For a metal complex that any cycle doses, a whole silane, H2, O2, O3 and N2O, that is only among the forms in which it lands from the gas.", "search": "The learned potential PET-MAD began 36 scans and 80 guesses with the bonds half made, and refined the lowest.", "known_errors": ["Against 9 binding energies of H, O and small molecules on Ru, Rh and Ir, derived from measurements, the mean absolute error was 0.33 eV (29% of the mean size) in rev-vdW-DF2, 0.49 (43%) in r²SCAN+rVV10, 0.33 (29%) in optB88-vdW and 0.29 (25%) in RPBE. In rev-vdW-DF2, all of them were too strong. RPBE's error is mostly that of NH₃ and two alkanes, which it binds too weakly or not at all. In rev-vdW-DF2, 7 differences between them of over 0.2 eV (0.61 on average) were 25% off, and 100% had the right sign. So rev-vdW-DF2 missed our pass mark (0.2 eV and 25%, with differences under 50% off and 85% right in sign). Trends between faces are barely tested. No measured case had a halogen, a precursor or a large ligand, or was on Mo or a compound.", "In all 26 whole reactions that were checked against tabulated enthalpies (of metal halides, carbonyls and RuO₄), all four methods put the way from the gaseous precursor to the film too far uphill, by a mean 1.6 to 1.9 eV a molecule (47% to 57% of the mean size). Their spread doesn't show this error, and how it's shared among the steps is unknown.", "A random 162 steps were searched again on PET-MAD alone, about three times as hard and from another seed. In rev-vdW-DF2 its top was over 0.1 eV lower (about 14% of a typical barrier) in 24, and that much higher in 11. Only 10 of the lower ones were converged saddles that lead to the products, and those were at most 0.5 eV lower.", "As a test of the program alone, VASP made r²SCAN+rVV10 single points on the same structures for 1099 steps of smaller fragments without spin. Its barriers differed from our DFT code's by a mean 0.004 eV (0.6% of their mean size), and by at most 0.03."], "outcome": "Its barrier is unknown, which doesn't show that the step is slow. The search with the potential found no path from these reactants to these products.", "notes": ["Al(CH3)2I* has no energy, as it relaxed to Al(CH3)* + CH3* + I*."], "notes_on_the_results": {"doubts": ["MoO2I* is 0.47 eV higher in rev-vdW-DF2 in the lowest pose found with no bond past the usual limit."]}, "run_times": ["a search for a fragment's poses with the learned potential PET-MAD (73 atoms): 312 s on 16 vCPUs (Intel Xeon).", "a search for a step's saddles with the learned potential PET-MAD (78 atoms): 1,772 s on 16 vCPUs (Intel Xeon)."]}